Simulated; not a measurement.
{"fragment": "H", "formula": "H", "covered_by": "Cl*, 8 in the cell, or 8.2 a nm²", "face": "CsCl-type RuSi(110)", "about": "Part of a network of reactions for the thermal atomic layer deposition of RuSi on itself. The slab was cut from the crystal at rev-vdW-DF2's lattice (a = 2.931 Å), and is 6.3 Å thick, with its lowest 50% of atoms held and Ru and Si outermost. In rev-vdW-DF2 it had the lowest surface energy of 8 endings of 5 low-index faces that aren't polar, each in its smallest cell, at chemical potentials midway between those of the film's equilibria with its two neighbouring solids. In rev-vdW-DF2's tests of this slab with Cl, CO and an adatom, a finer k-mesh than the energies' moved an energy of adsorption by up to 0.03 eV (1.5%), a wider cell (where the site was the same) by 0.02 eV (1.1%), and more held layers by 0.04 eV (2.2%), where the percentages are of those energies' mean size. The film is taken to be this form of the crystal, though it may grow in another, or be amorphous.", "method": "Plane-wave PAW DFT in our DFT code. rev-vdW-DF2 made the structures and vibrations, from starts that learned potentials proposed, and r²SCAN+rVV10, optB88-vdW and RPBE are single points on those structures. optB88-vdW is close kin to rev-vdW-DF2, so their agreement shows little. RPBE has no dispersion, so it binds large fragments too weakly, to the slab and to each other. A star marks what is adsorbed. Energies are electronic, with no zero-point energy unless they say so. PET-MAD ran with D3 dispersion. The slab is Ru32Si32, with its lowest 32 atoms held, in a cell of 0.97 nm² by 22.5 Å, with a dipole correction. Its k-mesh is 2×2 shifted for structures and 3×3 for energies, which are extrapolated from a Gaussian smearing of 0.2 eV. Each energy had a search for lower electronic states. rev-vdW-DF2's also tested for a magnet, and the other methods have spin only where it found one. In a bond or a structure the slab's atoms are marked (s) and the layer's (l), and z is from the slab's highest atom under the layer alone. Atoms count as bonded within 1.22 times the sum of their covalent radii plus 0.1 Å, and hollows of different stacking aren't told apart. Wavenumbers are with the slab held still, so by the reduced mass the stretch of a bond to one of its atoms is too low, by up to about half where that atom is much the lighter. The layer is held still too, so the stretch of a heavy atom's bond to one of its light atoms can be several times too low. The layer's copies are spectators, and whatever the equation names is added to them. Every structure has that same count, which stay whole on the slab but are arranged anew, and its energy is taken against the layer alone, as its own search arranged it, which needn't be the lowest way. What is added can squeeze the spectators into the rest of a small cell, which can cost more than on a wide face at this coverage. Only a metal atom that is added, bare or in a complex, may bond to spectators, and not if one of its ligands is their like. Any other bond to one counts as another species, and so as another step. Whether such a layer would form, or last at a process's temperature, isn't tested here.", "the_layer_alone_in_rev-vdW-DF2": {"copies_by_their_bonds": {"Cl to 1 Ru": 2, "Cl to 2 Ru and 1 Si": 2, "Cl to 1 Ru and 1 Si": 2, "Cl to 1 Si": 2}}, "known_errors": ["Against 9 binding energies of H, O and small molecules on Ru, Rh and Ir, derived from measurements, the mean absolute error was 0.33 eV (29% of the mean size) in rev-vdW-DF2, 0.49 (43%) in r²SCAN+rVV10, 0.33 (29%) in optB88-vdW and 0.29 (25%) in RPBE. In rev-vdW-DF2, all of them were too strong. RPBE's error is mostly that of NH₃ and two alkanes, which it binds too weakly or not at all. In rev-vdW-DF2, 7 differences between them of over 0.2 eV (0.61 on average) were 25% off, and 100% had the right sign. So rev-vdW-DF2 missed our pass mark (0.2 eV and 25%, with differences under 50% off and 85% right in sign). Trends between faces are barely tested. No measured case had a halogen, a precursor or a large ligand, or was on Mo or a compound.", "That check is of clean faces. Among spectators only two values were checked, water's binding among O on Ru and CO's barrier to burning among O on Rh (with 0.44 of a layer, against the measured 0.5), and the mean absolute error was 0.18 eV (20% of the mean size) in rev-vdW-DF2, 0.33 (37%) in r²SCAN+rVV10, 0.18 (21%) in optB88-vdW and 0.27 (30%) in RPBE. These are too few for a pass.", "A lower arrangement may exist. A fragment that is no step's reactant has seldom had such a start.", "Of 161 random states and tops on covered faces, a search twice as long from another seed found one lower by over 0.1 eV for 29 (18%), by 1.12 eV at most, and only a higher one for 25. It found one for 1 of the 2 that had none.", "In 14 random cases with no spin in the narrower cells, VASP's r²SCAN+rVV10 gave the saddles' heights over their two ends within 0.008 eV of this program's on average (1.0% of their mean size), and 0.04 eV at worst."], "search": "The learned potential PET-MAD relaxed 128 starts, and then 64 changes to the lowest. Some were set aside, as it bonded to a spectator (9 starts); a spectator rose out of contact with the slab (3 starts). Another learned potential relaxed the lowest again. DFT relaxed 5 of the proposed structures.", "reaction": "0.5 H2(g) → H*", "its_energy_eV": {"covered": {"rev-vdW-DF2": 0.09, "r²SCAN+rVV10": -0.02, "optB88-vdW": 0.16, "RPBE": 0.24, "range": "0.26 eV, 204% of their mean size (0.18 eV without RPBE)", "signs": "too near zero to tell"}, "clean": {"rev-vdW-DF2": -0.22, "r²SCAN+rVV10": -0.28, "optB88-vdW": -0.19, "RPBE": -0.09}}, "rise_from_the_clean_face_eV": {"rev-vdW-DF2": 0.31, "r²SCAN+rVV10": 0.26, "optB88-vdW": 0.35, "RPBE": 0.33, "range": "0.09 eV, 29% of their mean size (0.09 eV without RPBE)", "signs": "agree"}, "in_rev-vdW-DF2": {"bonded": "H to 1 Ru and 1 Si", "bonded_on_the_clean_face": "H to 1 Ru", "bonds_to_the_slab_Å": {"H1–Ru(s)": [1.65], "H1–Si(s)": [1.89]}, "bader_charge_e": -0.2, "work_function_eV": {"the_layer_alone": 5.78, "with_it": 5.73}, "wavenumbers_cm-1": "389 770 1811", "to_the_nearest_spectators_Å": ["H1–Cl(l) 2.38", "H1–Cl(l) 2.65", "H1–Cl(l) 3.06"], "structure_Å": "H1 0.00 0.00 0.46; Si(s) -1.28 -0.50 -0.83; Ru(s) 1.18 -0.31 -0.64; Cl(l) -1.23 1.71 1.58; Cl(l) 2.05 -1.27 1.57; Cl(l) -1.26 -2.55 1.60"}, "notes_on_the_results": {"doubts": ["H*, with the layer, moves an atom of the slab by about 0.83 Å, so it doesn't simply lie on the face as that was cut."]}, "run_times": ["a search for a fragment's layers with the learned potential PET-MAD (80 atoms): 1,948 s on 16 vCPUs (AMD EPYC).", "anneals by molecular dynamics, and relaxations with a learned potential, and not DFT (72 atoms): 99 s on one shared H100.", "relaxations with a learned potential, and not DFT, 2 runs (72 to 73 atoms): 2 s each on one shared H100.", "rev-vdW-DF2 relaxation of a slab in our DFT code, 10 runs (72 to 73 atoms): 44 to 133 s each on 16 vCPUs (AMD EPYC, Intel Xeon).", "rev-vdW-DF2 single point on a slab in our DFT code, with a search for lower electronic states, 5 runs (72 to 73 atoms): 17 to 241 s each on 16 vCPUs (AMD EPYC, Intel Xeon).", "a search for a fragment's poses with the learned potential PET-MAD (65 atoms): 61 s on 16 vCPUs (AMD EPYC).", "a search for a fragment's poses among spectators with the learned potential PET-MAD (73 atoms): 365 s on 16 vCPUs (Intel Xeon).", "r²SCAN+rVV10 single point on a slab in our DFT code, with a search for lower electronic states, 3 runs (72 to 73 atoms): 85 to 220 s each on 16 vCPUs (AMD EPYC, Intel Xeon).", "optB88-vdW single point on a slab in our DFT code, with a search for lower electronic states, 3 runs (72 to 73 atoms): 33 to 45 s each on 16 vCPUs (AMD EPYC).", "RPBE single point on a slab in our DFT code, with a search for lower electronic states, 3 runs (72 to 73 atoms): 21 to 35 s each on 16 vCPUs (AMD EPYC).", "rev-vdW-DF2 force constants of an adsorbate by finite differences in our DFT code (73 atoms): 105 s on 16 vCPUs (Intel Xeon)."]}